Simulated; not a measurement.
{"formula": "BaSn4(PO4)6", "space_group": "R-3", "property": "refractive index and optical absorption", "method": {"name": "r²SCAN by independent particles, moved to HSE06's gap, without excitons, local fields, phonons or spin–orbit coupling", "program": "dft", "known_error": "In our tests on 54 crystals with direct gaps over 1.2 eV, it missed the refractive index measured below the gap by 3% on average, while Abbe numbers were about a quarter too high, and absorption near the edge was often only half the measured."}, "notes": ["The remaining notes are on the crystal's structure and ground state.", "The gap in r²SCAN is typically 20 to 30% too narrow, by our tests."], "values": {"refractive_index_at_long_wavelengths": 1.64, "electronic_permittivity": 2.68, "refractive_index_at_589_nm": 1.65, "refractive_index_at_589_nm_by_polarisation": {"across c": 1.64, "along c": 1.66}, "birefringence_at_long_wavelengths": 0.018, "birefringence_at_589_nm": 0.018, "abbe_number": 66, "onset_of_direct_absorption_at_1_per_μm_eV": 6.52, "onset_above_band_gap_eV": 0.79, "onset_of_direct_absorption_at_10_per_μm_eV": 7.02, "direct_absorption_at_589_nm_per_μm": 0, "efficiency_of_an_ideal_solar_cell_0.5_μm_thick_by_direct_absorption_percent": 0.0}, "structure": {"cell": {"a": 8.311, "c": 23.826}, "sites": [["Ba", "3a", 0, 0, 0], ["Sn", "6c", 0, 0, 0.1493], ["Sn", "6c", 0, 0, 0.3469], ["P", "18f", 0.002, 0.2904, 0.2506], ["O", "18f", 0.0224, 0.2112, 0.1953], ["O", "18f", 0.035, 0.8319, 0.0925], ["O", "18f", 0.0827, 0.859, 0.397], ["O", "18f", 0.0913, 0.8575, 0.7026]], "relaxed_in": "r²SCAN", "starting_structure": "a guess, made by putting other elements into another crystal's structure, and relaxing or resizing it with learned potentials"}, "ground_state": {"method": "r²SCAN", "program": "dft", "energy_above_hull_meV_per_atom": 0, "magnetic_order": "none"}, "notes_on_the_results": {"notes": ["Every transition is moved up by 1.18 eV, which makes the least direct gap 5.73 eV, as in HSE06. That is also its band gap.", "The transition across r²SCAN's least direct gap, at Γ, is forbidden or nearly so: its Kane energy 2|p|²/m is under 0.01 eV. The first transition at that point whose mean Kane energy is 1 eV or more lies 1.45 eV higher.", "Direct absorption that is under 1 per μm, but can still matter in a thick piece, begins at the least direct gap of 5.73 eV.", "The polarisations' onsets lie close together: their spread, from where one reaches 1 per μm to where all do, is 0.06 eV.", "Up to 13 eV, the mean ε₂, smoothed, has peaks of 1.6 at 7.6 eV and 3.7 at 11.6 eV.", "The onsets share the error of HSE06's gap. In our tests on crystals other than halides to which it gave 4 to 6 eV, HSE06 missed 14 measured band gaps by 0.4 eV on average, nearly always too narrow, and 28 edges of absorption by as much, either way."]}, "run_times": {"this_property": ["HSE06 single point with band energies (35 atoms, 16 k-points, bands at 3 k-points): 46 s on 16 vCPUs (AMD EPYC).", "r²SCAN single point with independent-particle optics, 2 runs (35 atoms, 50 k-points): 16 s (1 k-point for the optics, 70 empty bands) and 3.3 min (108 empty bands) on 16 vCPUs (AMD EPYC).", "Together these used 70 vCPU-minutes."]}}